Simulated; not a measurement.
{"formula": "AgAlSe2", "space_group": "I-42d", "property": "surface energy and band edges", "of": {"face": "(1 1 0)", "termination": "Se, with AgAl at 0.16 Å beneath it as cut"}, "method": {"name": "r²SCAN on a slab, with HSE06 for the band edges that are marked so", "program": "dft", "known_error": "In our tests on ten faces, ionisation energies were on average 0.4 eV off in HSE06 and 0.8 in r²SCAN, and up to 1.1 and 1.7 too low (MgO), and seven faces' affinities 0.3 and 0.4 eV off on average, and up to 0.9 and 1.2; the surface energy is untested."}, "notes": ["The cut breaks 4.3 Ag–Se (2.66 Å) and 4.3 Al–Se (2.40 Å) bonds per nm², for the two new faces together.", "The slab is bare and stoichiometric. A learned potential (PET-OMat) chose its cut and starting positions, from which r²SCAN relaxed it, with its middle held. A reconstruction may have been missed.", "The remaining notes are on the crystal's structure and ground state.", "r²SCAN puts Cu's and Ag's filled d levels too high, so such a compound's gap is typically 0.6 to 1.1 eV too narrow, and can close."], "structure": {"cell": {"a": 6.001, "c": 10.935}, "sites": [["Ag", "4a", 0, 0, 0], ["Al", "4b", 0, 0, 0.5], ["Se", "8d", 0.2875, 0.25, 0.125]], "relaxed_in": "r²SCAN", "starting_structure": "a measured one from the Crystallography Open Database", "slab": {"atoms": 40, "thickness_A": 21.2, "surface_cell": {"a": 6.92, "b": 6.92, "gamma": 104.4}}}, "values": {"surface_energy_J_per_m2": 0.42, "ionisation_energy_eV": 5.98, "electron_affinity_eV": 4.19, "ionisation_energy_hse06_eV": 6.38, "electron_affinity_hse06_eV": 4.07, "gap_at_face_eV": 1.79, "tensile_surface_stress_averaged_over_directions_N_per_m": 0.7, "outer_atoms_move_out_from_slab_middle_A": {"Se": 0.4}}, "ground_state": {"method": "r²SCAN", "program": "dft", "energy_above_hull_meV_per_atom": 0, "magnetic_order": "none"}, "run_times": {"this_property": ["The learned potential PET-OMat, first guess at the structure, which DFT may not use (8 atoms): 7 s on 4 vCPUs (Intel Xeon).", "The learned potential PET-OMat, screening and relaxations of candidate slabs, 3 runs (at most 128 atoms): from 33 s (1 face) to 7.8 min (13 faces) on 16 vCPUs (AMD EPYC), summing to 10 min.", "r²SCAN single point, 6 runs (cell with vacuum): from 13 s (24 atoms, 12 k-points) to 2.4 min (72 atoms, 8 k-points) on 16 vCPUs, summing to 6.0 min.", "r²SCAN single point, 7 runs: from 4 s (8 atoms, 54 k-points) to 2.6 min (48 atoms, 2 k-points, cell with vacuum) on 4 vCPUs, summing to 4.7 min.", "r²SCAN relaxation in a fixed cell, 6 runs (cell with vacuum): from 43 s (24 atoms, 9 k-points, 4 steps) to 5.6 min (72 atoms, 3 k-points, 5 steps) on 16 vCPUs, summing to 17 min.", "r²SCAN single point with band energies, 3 runs (cell with vacuum): from 61 s (32 atoms, 12 k-points, bands at 20 k-points) to 7.2 min (72 atoms, 8 k-points, bands at 14 k-points) on 16 vCPUs (AMD EPYC), summing to 9.6 min.", "r²SCAN single point with band energies, 2 runs (8 atoms, bands at 1 k-point): 6 s (75 k-points) and 6 s (32 k-points) on 4 vCPUs (Intel Xeon).", "HSE06 single point with band energies (8 atoms, 75 k-points, bands at 2 k-points): 51 s on 16 vCPUs (Intel Xeon).", "HSE06 single point, 2 runs (24 atoms, 4 k-points, cell with vacuum): 2.2 to 5.8 min each on 16 vCPUs (AMD EPYC).", "HSE06 single point (48 atoms, 2 k-points, cell with vacuum): 16 min on 32 vCPUs (AMD EPYC).", "Together these used 22 vCPU-hours.", "These runs were for 3 cuts of its faces together."]}}